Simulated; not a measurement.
{"formula": "RbLiCdTe2", "space_group": "I-4m2", "property": "refractive index and optical absorption", "method": {"name": "r²SCAN+rVV10 by independent particles, moved to HSE06's gap, without excitons, local fields, phonons or spin–orbit coupling", "program": "dft", "known_error": "In our tests on 54 crystals with direct gaps over 1.2 eV, it missed the refractive index measured below the gap by 3% on average, while Abbe numbers were about a quarter too high, and absorption near the edge was often only half the measured."}, "notes": ["If p, d or f levels of Te form a band edge, spin–orbit coupling mixes them, which can shrink the spread between polarisations.", "The onsets share the error of HSE06's gap. In our tests on 150 semiconductors to which it gave 1 to 4 eV, HSE06 missed the measured gap by 0.3 eV on average, and was up to about 1 eV too narrow in ionic ones.", "The remaining notes are on the crystal's structure and ground state.", "The gap in r²SCAN+rVV10 is typically 20 to 30% too narrow, by our tests.", "With spin–orbit coupling a gap in r²SCAN+rVV10 is usually too narrow, so it needn't be nearer the real one than the gap without."], "caution": "Some of these results are doubtful; see the notes after them.", "structure": {"cell": {"a": 4.562, "c": 15.245}, "sites": [["Rb", "2a", 0, 0, 0], ["Li", "2c", 0, 0.5, 0.25], ["Cd", "2d", 0, 0.5, 0.75], ["Te", "4e", 0, 0, 0.3618]], "relaxed_in": "r²SCAN+rVV10", "starting_structure": "a calculated one from the Alexandria database"}, "values": {"refractive_index_at_long_wavelengths": 2.38, "electronic_permittivity": 5.68, "refractive_index_at_589_nm": 2.61, "refractive_index_at_589_nm_by_polarisation": {"across c": 2.59, "along c": 2.65}, "birefringence_at_long_wavelengths": 0.025, "birefringence_at_589_nm": 0.057, "abbe_number": null, "onset_of_direct_absorption_at_1_per_μm_eV": 2.39, "onset_above_band_gap_eV": 0.11, "onset_of_direct_absorption_at_10_per_μm_eV": 3.17, "direct_absorption_at_589_nm_per_μm": 0, "efficiency_of_an_ideal_solar_cell_0.5_μm_thick_by_direct_absorption_percent": 14.4}, "ground_state": {"method": "r²SCAN+rVV10", "program": "dft", "energy_above_hull_meV_per_atom": 0, "magnetic_order": "none"}, "notes_on_the_results": {"notes": ["Every transition is moved up by 0.33 eV, which makes the least direct gap 2.28 eV, as in HSE06. That is also its band gap.", "The transition across r²SCAN+rVV10's least direct gap, at Γ, is allowed: its Kane energy 2|p|²/m is 3.14 eV, as a mean over polarisations (0.00 across c and 9.4 along c). Another strong transition lies only 0.14 eV higher, and isn't counted.", "Some polarisation reaches 1 per μm at 2.30 eV, and at 2.45 eV all of them do, a spread of 0.15 eV. By axis, it is first reached at 2.45 eV across c and 2.30 eV along c.", "Up to 9 eV, the mean ε₂, smoothed by 0.1 eV, has a peak of 11 at 5.3 eV.", "The mean index rises by 0.2435 from 656 to 486 nm, for an Abbe number of 6.6, which doesn't count, since the crystal absorbs at or near those wavelengths.", "Sunlight (AM1.5G) offers 9.2 mA/cm² above the band gap of 2.28 eV, of which a film 500 nm thick on a mirror, with no reflection at its front, absorbs 7.9. With only the radiative loss of a perfect absorber with that gap, a film's efficiency would be 14.4%.", "Spin–orbit coupling, which is left out, narrows the least direct gap by 0.23 eV, and may move the onsets by as much. The absorption at 589 nm could then be much stronger."]}, "run_times": {"this_property": ["HSE06 single point with band energies (5 atoms, 75 k-points, bands at 3 k-points): 11 s on 16 vCPUs (Intel Xeon 6975P-C).", "r²SCAN+rVV10 single point with independent-particle optics (5 atoms, 100 k-points, 50-point k-mesh for the optics, 61 bands, k·p interpolation between the k-points): 31 s on 4 vCPUs (Intel Xeon).", "r²SCAN+rVV10 single point with independent-particle optics (5 atoms, 100 k-points, 1 k-point for the optics, 11 empty bands): 24 s on 4 vCPUs (Intel Xeon).", "Together these used 6.6 vCPU-minutes."]}}